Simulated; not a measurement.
{"property": "formation energy and charge levels of a defect in a 2D semiconductor or insulator", "host": "monolayer WS₂ (2H)", "formula": "WS2", "defect": "Mo on a site of S", "symbol": "Mo_S", "series": ["Atoms on a site of S, in monolayer WS₂, with what is put in changing", "Monolayers with Mo on the site of an anion, with the host changing"], "method": "Plane-wave PAW DFT in our DFT code, on a free-standing monolayer that repeats only in its plane, with no symmetry and no vibrations. r²SCAN+rVV10 made 93 rough relaxations in a cell of 48 sites at one k-point, from different sites, remade bonds, random moves and net spins, and from the lowest neutral shapes among 120 relaxations in the learned potential PET-MAD and in another. r²SCAN+rVV10 relaxed the lowest few at each charge in the main cell of 108 sites at Γ, and HSE06, which has no dispersion here, relaxed the lowest few of those, and each charge's shape at the next. r²SCAN+rVV10 also tried HSE06's lowest. rev-vdW-DF2 relaxed only r²SCAN+rVV10's lowest, or failing that HSE06's. Each of these three functionals has its own lattice, which is held. Forces were brought under 0.025 eV/Å. The charges from −2 to +2 were tried. The screened hybrid is a single point on HSE06's structure. It is r²SCAN with a share of exact exchange that follows the sheet's calculated screening, from 7% at short range to 100% at long range. Spin–orbit coupling is only in the values that name it, which are single points with any moment along the normal. Each listed charge's lowest state in the main cell was tested by our DFT code's search for lower electronic states. A charged cell is corrected to a lone defect by our own form of the dielectric-slab correction (after Komsa and others, Phys. Rev. X 4, 031044), with r²SCAN+rVV10's static polarisabilities and the far atoms' potentials.", "lab_check_and_known_error": "This kind missed its lab check for levels, sites and ionisation energies, and passed it for the type of doping. The levels were measured by tunnelling in Mo and W dichalcogenides on substrates, while these sheets are free, and are themselves uncertain by 0.1 to 0.35 eV. With spin–orbit shifts added, HSE06's one-electron levels missed 21 measured depths by 0.30 eV on average (14% of the gap, against a mark of 10%), mostly by being shallower, and ordered 87% of clearly different pairs rightly. Its charge transition levels missed 12 by 0.29 eV (15%), the screened hybrid's by 0.27 (14%), and both ordered only 55% rightly. HSE06 had the measured type of doping in 24 of 26 cases, and the site, shape or spin in 10 of 14, some of them measured on thicker crystals, and two hosts' ionisation energies missed by 3% on average. Before doubtful measurements were set aside those were 25 of 29, 10 of 15 and, for three hosts, 6%. No formation energy was checked against a measurement. In r²SCAN+rVV10, and mostly in Mo and W dichalcogenides, a cell about twice as large moved formation energies and levels by 0.02 eV on average (under 1% of the mean energy or gap), though a shallow carrier's can move by 0.2. In that functional VASP repeated 49 formation energies to 0.02 eV on average (0.7% of their mean size), and 99 levels to under 0.01 eV (0.3% of the gap). In 59 cases from across this kind, a search with three times the starts found an HSE06 state that was over 0.1 eV lower (4% of a typical gap) at 10 of 195 charges, by up to 0.85 eV, though at none in a Mo or W dichalcogenide.", "definitions": "A defect counts as named while its guests stay near their sites and no other atom leaves its own by most of a bond. Other defects of the same atoms, such as swaps, weren't searched in full. Charge transition levels are thermodynamic, between the lowest shapes and spins found at each charge, and include the weakly screened energy of charging a sheet in vacuum. Of the band gaps, only the screened hybrid's and G₀W₀'s have that energy too, so a level just beyond another method's edge (a negative depth) can be inside a free sheet's gap. The screened hybrid's depths can be a few tenths of an eV too large, as its gap is mostly wider than G₀W₀'s and lacks spin–orbit coupling. A substrate or a dielectric would narrow the gap, and make donors and acceptors shallower. A carrier spreads over the cell if its mean weight on the outer half of the atoms is over 60% of that on all. A charge that is only such a carrier isn't counted, and a method that doesn't hold a charge has no value for its levels. A defect that is positive at mid-gap acts as a donor, and one that is negative as an acceptor, while a neutral one may still be a deep trap. There two charges are given where a level lies within 0.1 eV, and a neutral defect's spread carrier counts as given up. The screening length is 2π times the in-plane polarisability. One-electron levels are Kohn–Sham eigenvalues above that method's valence band, aligned by the far atoms with no charge correction. They're among the ten bands on either side of the last filled one, less those that spread over the cell. Without spin or spin–orbit coupling each holds two electrons. HSE06's solid reservoirs have r²SCAN+rVV10's cells, which are scaled to its own minimum unless they hold layers, chains or molecules. In a limit that is rich in one of the host's elements, the monolayer sets the other's, and no further compound is considered. A method in which the monolayer is unstable against its elements has no such limits. Heights count from the bent sheet, and nearest atoms are in Å from the defect's middle, with z along the normal. Moments are Hirshfeld's. A small v is a vacancy.", "notes": ["In HSE06 the level to the charge +2 lies well inside the valence band, and isn't listed.", "At the charge -2, HSE06 didn't hold a further electron at the defect."], "host_values": {"lattice_constants_Å": {"HSE06": [3.159], "r²SCAN+rVV10": [3.17], "rev-vdW-DF2": [3.173]}, "bonds_in_HSE06_Å": {"W–S": [2.4]}, "band_gap_eV": {"HSE06": 2.36, "screened hybrid": 2.93, "r²SCAN+rVV10": 1.97, "rev-vdW-DF2": 1.86, "r²SCAN+rVV10 with spin–orbit coupling": 1.71, "G₀W₀ from r²SCAN, on HSE06's structure": 2.7}, "valence_band_from_the_vacuum_eV": {"HSE06": -6.11, "screened hybrid": -6.43, "r²SCAN+rVV10": -5.95, "rev-vdW-DF2": -5.93, "r²SCAN+rVV10 with spin–orbit coupling": -5.72}, "static_screening_length_in_r²SCAN+rVV10_Å": 37.7, "formation_energy_eV_per_formula_unit": {"HSE06": -2.74, "r²SCAN+rVV10": -2.55, "rev-vdW-DF2": -2.49}}, "formation_energy_when_neutral_eV": {"from bcc Mo and α-S": {"HSE06": 5.3, "r²SCAN+rVV10": 5.56, "rev-vdW-DF2": 5.62}, "on the two limits": "They are lower bounds, since a guest's own compounds with the host's elements may form first, which can raise them by several eV.", "W-rich, with Mo from bcc Mo": {"HSE06": 3.93, "r²SCAN+rVV10": 4.28, "rev-vdW-DF2": 4.38}, "S-rich, with Mo from bcc Mo": {"HSE06": 5.3, "r²SCAN+rVV10": 5.56, "rev-vdW-DF2": 5.62}}, "charge_with_the_Fermi_level_at_mid_gap": {"HSE06": "0", "screened hybrid": "0", "r²SCAN+rVV10": "0", "rev-vdW-DF2": "0"}, "charges_stable_within_the_gap": {"HSE06": [1, 0, -1], "screened hybrid": [1, 0, -1]}, "charge_transition_levels": [{"transition": "(+1/0)", "from_the_vacuum_eV": {"HSE06": -5.71, "screened hybrid": -5.68, "r²SCAN+rVV10": -5.64, "rev-vdW-DF2": -5.64, "r²SCAN+rVV10 with spin–orbit coupling": -5.63}, "above_the_valence_band_eV": {"HSE06": 0.41, "screened hybrid": 0.75, "r²SCAN+rVV10": 0.31, "rev-vdW-DF2": 0.29, "r²SCAN+rVV10 with spin–orbit coupling": 0.09}, "below_the_conduction_band_eV": {"HSE06": 1.96, "screened hybrid": 2.18, "r²SCAN+rVV10": 1.67, "rev-vdW-DF2": 1.57, "r²SCAN+rVV10 with spin–orbit coupling": 1.62}}, {"transition": "(0/-1)", "from_the_vacuum_eV": {"HSE06": -4.39, "screened hybrid": -4.44, "r²SCAN+rVV10": -4.43, "rev-vdW-DF2": -4.36, "r²SCAN+rVV10 with spin–orbit coupling": -4.42}, "above_the_valence_band_eV": {"HSE06": 1.73, "screened hybrid": 1.99, "r²SCAN+rVV10": 1.52, "rev-vdW-DF2": 1.57, "r²SCAN+rVV10 with spin–orbit coupling": 1.3}, "below_the_conduction_band_eV": {"HSE06": 0.64, "screened hybrid": 0.94, "r²SCAN+rVV10": 0.45, "rev-vdW-DF2": 0.29, "r²SCAN+rVV10 with spin–orbit coupling": 0.41}}], "agreement_of_the_methods": "HSE06, r²SCAN+rVV10 and rev-vdW-DF2 agree on the sign of the formation energy from the elements, and span 0.32 eV, or 6% of the largest. HSE06, screened hybrid, r²SCAN+rVV10 and rev-vdW-DF2 agree on its charge at mid-gap. From the vacuum, the 4 functionals' (+1/0) levels span 0.07 eV, or 3% of HSE06's gap. From the vacuum, the 4 functionals' (0/-1) levels span 0.08 eV, or 3% of HSE06's gap.", "states": [{"charge": 1, "method": "HSE06", "net_spin_μB": 1, "structure": "One Mo lies 0.31 Å outwards and 0.57 Å sideways from a site of S, with 2 S at 2.56 Å and 4 W at 2.56 (×2), 2.93 and 3.60 Å.", "largest_moments_μB": ["Mo 0.98", "W 0.07"], "Bader_charges_e": ["Mo +0.63"], "one_electron_levels_in_the_gap_eV": {"HSE06": ["1.46: up, empty, 51% on Mo, 25% on W, 24% on S", "1.60: up, empty, 60% on Mo, 23% on W, 18% on S", "2.17: up, empty, 60% on W, 31% on S, 10% on Mo", "2.24: up, empty, 57% on W, 29% on S, 14% on Mo", "1.70: down, empty, 46% on Mo, 28% on W, 25% on S", "2.03: down, empty, 55% on Mo, 27% on W, 18% on S", "2.10: down, empty, 37% on Mo, 36% on W, 26% on S"], "r²SCAN+rVV10 with spin–orbit coupling": ["0.72: empty", "0.82: empty", "0.90: empty", "1.28: empty", "1.39: empty", "1.52: empty", "1.61 (×2): empty", "1.70: empty"]}, "charge_correction_eV": 0.85, "nearest_atoms": ["Mo 0.00 0.00 1.76", "W -1.96 1.13 -0.08", "W -0.48 -1.53 -0.24", "W 1.09 1.18 -0.24", "S 2.53 0.25 1.50", "S 1.05 -2.32 1.50", "S 1.03 2.93 1.44", "S -2.00 2.94 1.50", "S -3.55 0.26 1.50", "S -2.02 -2.36 1.44", "S -0.49 0.28 -1.78", "W 2.67 -1.54 -0.11"], "next_states_found": [{"higher_by_eV": {"HSE06": 0.38}, "net_spin_μB": 3, "structure": "One Mo lies 0.46 Å outwards and 0.45 Å sideways from a site of S, with 3 W at 2.55 and 2.88 (×2) Å and 2 S at 2.73 Å."}]}, {"charge": 0, "method": "HSE06", "net_spin_μB": 2, "structure": "One Mo lies 0.37 Å outwards from a site of S, with 3 W at 2.67 Å and 6 S at 3.07 (×3) and 3.09 (×3) Å.", "largest_moments_μB": ["Mo 2.02", "W -0.12", "W -0.12", "W -0.12"], "Bader_charges_e": ["Mo +0.54"], "one_electron_levels_in_the_gap_eV": {"HSE06": ["0.16 (×2): up, filled, 46% on Mo, 31% on W, 23% on S", "1.81: up, empty, 59% on Mo, 22% on W, 19% on S"], "r²SCAN+rVV10 with spin–orbit coupling": ["0.22: filled", "0.34: filled", "0.97: empty"]}, "nearest_atoms": ["Mo 0.00 0.00 1.84", "W 1.54 0.90 -0.15", "W 0.00 -1.77 -0.16", "W -1.54 0.90 -0.16", "S -1.51 2.66 1.48", "S 1.55 -2.63 1.48", "S -1.54 -2.63 1.48", "S 1.52 2.67 1.48", "S 3.07 -0.01 1.48", "S -3.06 -0.01 1.48", "S 0.00 0.01 -1.75"], "next_states_found": [{"higher_by_eV": {"HSE06": 0.39}, "net_spin_μB": 4, "structure": "One Mo lies 0.57 Å outwards and 0.25 Å sideways from a site of S, with 3 W at 2.73 and 2.89 (×2) Å and 2 S at 2.93 Å."}]}, {"charge": -1, "method": "HSE06", "net_spin_μB": 3, "structure": "One Mo lies 0.44 Å outwards from a site of S, with 3 W at 2.73 Å and 6 S at 3.10 Å.", "largest_moments_μB": ["Mo 2.97", "W -0.15", "W -0.15", "W -0.15", "W 0.06", "W 0.06", "W 0.06"], "Bader_charges_e": ["Mo +0.48"], "one_electron_levels_in_the_gap_eV": {"HSE06": ["0.57 (×2): up, filled, 63% on Mo, 19% on W, 17% on S", "0.90: up, filled, 55% on Mo, 26% on W, 19% on S", "0.55 (×2): down, filled, 52% on W, 25% on S, 23% on Mo"], "r²SCAN+rVV10 with spin–orbit coupling": ["0.18: filled", "0.27: filled", "0.34: filled", "0.61: filled", "0.72: filled", "0.91: filled"]}, "charge_correction_eV": 0.73, "nearest_atoms": ["Mo 0.00 0.00 1.92", "W 0.00 -1.81 -0.13", "W 1.57 0.90 -0.13", "W -1.57 0.90 -0.13", "S -1.53 2.66 1.49", "S 1.54 -2.66 1.49", "S 3.07 -0.01 1.49", "S 1.53 2.66 1.49", "S -3.07 -0.01 1.49", "S -1.54 -2.66 1.49", "S 0.00 0.00 -1.69"]}], "lowest_neutral_shapes_of_the_search": [{"method": "r²SCAN+rVV10, roughly, in the small cell", "above_the_lowest_eV": 0.0, "net_spin_μB": 2, "structure": "One Mo lies 0.35 Å outwards and 0.15 Å sideways from a site of S, with 3 W at 2.59, 2.69 and 2.71 Å and 3 S at 2.94, 2.97 and 3.10 Å."}, {"method": "r²SCAN+rVV10, roughly, in the small cell", "above_the_lowest_eV": 0.74, "net_spin_μB": 0, "structure": "One Mo lies 0.34 Å outwards and 0.42 Å sideways from a site of S, with 3 W at 2.53, 2.63 and 2.83 Å and 3 S at 2.60, 2.85 and 2.92 Å."}, {"method": "r²SCAN+rVV10, roughly, in the small cell", "above_the_lowest_eV": 0.87, "net_spin_μB": 0, "structure": "One Mo lies 1.11 Å sideways from a site of S, with 4 W at 2.31, 2.63, 3.09 and 3.25 Å and 3 S at 2.39, 2.54 and 2.59 Å. Of the host's atoms, these have drawn apart: S–W from 2.41 to 3.29 Å."}], "run_times": ["r²SCAN+rVV10 single point in our DFT code (48 atoms): 13 s on 4 vCPUs (AMD EPYC).", "r²SCAN+rVV10 rough relaxations of the search, up to eight in turn, in our DFT code, 23 runs (48 atoms): 59 to 2,644 s each on 4 vCPUs (AMD EPYC, Intel Xeon).", "relaxations with a learned potential, and not DFT (48 atoms): 8 s on one shared H100.", "relaxations with the learned potential PET-MAD, and not DFT (48 atoms): 76 s on 16 vCPUs (Intel Xeon).", "r²SCAN+rVV10 single point in our DFT code, 6 runs (108 atoms): 21 to 83 s each on 16 vCPUs (AMD EPYC, Intel Xeon).", "r²SCAN+rVV10 relaxation in our DFT code, 12 runs (108 atoms): 43 to 556 s each on 16 vCPUs (AMD EPYC, Intel Xeon, Intel Xeon 6975P-C, Intel Xeon Platinum 8488C).", "HSE06 single point in our DFT code (108 atoms): 15 s on one H200.", "HSE06 relaxation in our DFT code, 11 runs (108 atoms): 151 to 1,196 s each on 16 vCPUs (AMD EPYC, AMD EPYC 9755, Intel Xeon).", "HSE06 search for a lower electronic state in our DFT code, 4 runs (108 atoms): 28 to 44 s each on one H100.", "r²SCAN+rVV10 search for a lower electronic state in our DFT code, 4 runs (108 atoms): 166 to 822 s each on 16 vCPUs (AMD EPYC, Intel Xeon).", "screened hybrid single point in our DFT code (108 atoms): 20 s on one H200.", "screened hybrid single point with a search for a lower electronic state in our DFT code, 4 runs (108 atoms): 39 to 73 s each on one H100.", "rev-vdW-DF2 single point in our DFT code (108 atoms): 19 s on 16 vCPUs (AMD EPYC).", "rev-vdW-DF2 relaxation with a search for a lower electronic state in our DFT code, 4 runs (108 atoms): 51 to 264 s each on 16 vCPUs (AMD EPYC, Intel Xeon).", "r²SCAN+rVV10 spin–orbit single point in our DFT code (108 atoms): 9 s on one H200.", "r²SCAN+rVV10 spin–orbit single point with a search for a lower electronic state in our DFT code, 4 runs (108 atoms): 18 to 37 s each on one H100."]}